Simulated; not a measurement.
{"series": "Loss of NEtMe from M(NtBu)(NEtMe)3 as a radical, in the gas", "what_changes": "the central atom, M", "about": "These values are gathered from the members' own records, and the series may have further members that aren't given here. A pair of members is compared in the methods that have both. The methods disagree on it if two put it in opposite orders, each by more than any stated margin, and it's otherwise too close to tell if one is within that margin. Signs are counted likewise. A percentage is null where the mean size is within the margin. Agreement between methods doesn't show that they're right.", "quantities": [{"quantity": "the reaction's enthalpy at 298 K, in kJ/mol", "methods_and_checks": ["Single points, in Gaussian bases, on PBE0-D3(BJ) structures, with shared vibrational and spin–orbit terms. CCSD(T) is in a triple-zeta basis, with MP2's correction to quadruple zeta. A member may never have been made. The check that follows covers only the members that are marked as within it. On 30 measured transition metals' bond enthalpies (nearly all to F, Cl or methyl, and none of them to Zr or Hf), ωB97M-V is off by a mean of 18 kJ/mol (4.8%), and passes the marks that were set beforehand."], "members": [{"member": "V(NtBu)(NEtMe)3", "note": "The reaction energy by ωB97M(2) lies 38 kJ/mol outside the range of ωB97M-V, PBE0-D3(BJ) and r²SCAN-D4. Either side may be wrong, as where one determinant describes a species badly.", "ωB97M-V": 269.5, "PBE0-D3(BJ)": 271.4, "r²SCAN-D4": 287.3, "ωB97M(2)": 325.4}, {"member": "Nb(NtBu)(NEtMe)3", "ωB97M-V": 347.4, "PBE0-D3(BJ)": 339.6, "r²SCAN-D4": 327.2, "ωB97M(2)": 357.2}, {"member": "Ta(NtBu)(NEtMe)3", "ωB97M-V": 380.4, "PBE0-D3(BJ)": 368.9, "r²SCAN-D4": 354.7, "ωB97M(2)": 389.9}], "agreement": {"margin": 4.0, "all methods": {"on_each_member's_sign": {"agree": 3, "disagree": 0}, "on_each_pair's_order": {"agree": 3, "disagree": 0}}, "PBE0-D3(BJ) against ωB97M-V": {"on_each_member's_sign": {"agree": 3, "disagree": 0}, "on_each_pair's_order": {"agree": 3, "disagree": 0}, "mean_difference": -5.8, "mean_absolute_difference_as_percent_of_the_mean_size": 2.1, "mean_absolute_difference_in_changes_between_members_as_percent_of_their_mean_size": 12.1}, "r²SCAN-D4 against ωB97M-V": {"on_each_member's_sign": {"agree": 3, "disagree": 0}, "on_each_pair's_order": {"agree": 3, "disagree": 0}, "mean_difference": -9.37, "mean_absolute_difference_as_percent_of_the_mean_size": 6.4, "mean_absolute_difference_in_changes_between_members_as_percent_of_their_mean_size": 39.2}, "ωB97M(2) against ωB97M-V": {"on_each_member's_sign": {"agree": 3, "disagree": 0}, "on_each_pair's_order": {"agree": 3, "disagree": 0}, "mean_difference": 25.1, "mean_absolute_difference_as_percent_of_the_mean_size": 7.5, "mean_absolute_difference_in_changes_between_members_as_percent_of_their_mean_size": 41.8}}}, {"quantity": "the length of the bond that breaks, in Å", "methods_and_checks": ["Relaxed in PBE0-D3(BJ), in the DFT code. On 33 measured gas-phase bond lengths, PBE0-D3(BJ) is off by a mean of 0.009 Å (0.5%), and passes the marks that were set beforehand."], "members": [{"member": "V(NtBu)(NEtMe)3", "PBE0-D3(BJ)": 1.874}, {"member": "Nb(NtBu)(NEtMe)3", "PBE0-D3(BJ)": 2.0}, {"member": "Ta(NtBu)(NEtMe)3", "PBE0-D3(BJ)": 2.015}]}]}